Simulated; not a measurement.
{"formula": "LiFeO2", "space_group": "I4_1/amd", "property": "band gap and magnetic moments under pressure", "method": {"name": "r²SCAN+U (U = 2.5 eV on Fe), from cells of slightly less and more volume with the shape and atoms relaxed, at 0 K", "program": "dft", "known_error": "In our tests of r²SCAN on nine mostly stiff crystals without moments, the gap's dE/d ln V was on average 1.0 eV from the measured one and its dE/dP 7 meV per GPa, though a soft crystal's error per GPa can be many times that, and those tests say nothing of a magnet's slopes."}, "notes": ["The remaining notes are on the crystal's structure and ground state.", "In our tests on oxides, the gap in r²SCAN with a U missed measured ones by 0.5 eV on average, and was about as often too wide as too narrow.", "r²SCAN+U can choose the wrong magnetic order, or give one to a crystal that really has none."], "caution": "Some of these results are doubtful; see the notes after them.", "structure": {"origin_choice": 2, "cell": {"a": 4.05, "c": 8.733}, "sites": [["Li", "4a", 0, 0.75, 0.125], ["Fe", "4b", 0, 0.25, 0.375], ["O", "8e", 0, 0.25, 0.1433]], "relaxed_in": "r²SCAN+U (U = 2.5 eV on Fe)", "starting_structure": "a calculated one from the Materials Project"}, "values": {"gap_slope_with_pressure_meV_per_GPa": -10.6, "gap_slope_with_log_volume_eV": 1.37, "least_direct_gap_slope_with_log_volume_eV": 0.93, "log_moment_slope_with_log_volume": 0.07, "hydrostatic_bulk_modulus_GPa": 129}, "measured": ["Measured on LiFeO2 (disordered rock salt, Fm-3m): bulk modulus 152.8 GPa (300 K, synchrotron powder XRD)."], "ground_state": {"method": "r²SCAN+U", "program": "dft", "energy_above_hull_meV_per_atom": 0, "band_gap_eV": 2.51, "magnetic_order": "antiferromagnetic"}, "notes_on_the_results": {"notes": ["With 2% less and more volume (steps of 0.02 in ln V), and the shape and atoms relaxed, in the same magnetic order, the pressure changes by +2.71 and −2.45 GPa, which is a bulk modulus of 129 GPa. Each 1% of volume changes a by 0.14% and c by 0.71%.", "The r²SCAN+U gap changes by −30 meV when squeezed and by +25 meV when stretched, so dE/d ln V is 1.37 eV and dE/dP is −10.6 meV per GPa.", "The least direct gap changes by −20 meV when squeezed and by +17 meV when stretched, so its dE/d ln V is 0.93 eV and its dE/dP is −7.2 meV per GPa.", "The integral of the spin density's size, which is 1.12 μB per atom, changes by −0.14% when squeezed and by +0.13% when stretched, so d ln m/d ln V is 0.07.", "A slope of under 1 eV in the volume is within the method's error, so even its sign is unsure."]}, "run_times": {"this_property": ["r²SCAN+U relaxation in a fixed cell, 7 runs (16 atoms, 280 k-points, spin-polarised): from 15 s (3 steps) to 26 s (4 steps) on 16 vCPUs (AMD EPYC), summing to 2.2 min.", "r²SCAN+U single point with band energies, 3 runs (16 atoms, 280 k-points, bands at 49 k-points, spin-polarised): 12 to 13 s each on 16 vCPUs (AMD EPYC), summing to 38 s.", "Together these used 45 vCPU-minutes."]}}